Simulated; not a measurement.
{"material": "amorphous SiO₂/largely crystalline HfO₂ with an oxide layer of 50% Mo and 50% Pm", "family": "dipole layers between amorphous silica and largely crystalline hafnia", "design": {"dopant": "Mo", "codopant": "Pm", "share": 50}, "added_cations_1e14_per_cm2": {"Mo": 3.63, "Pm": 3.63}, "method": "Learned potentials made this structure. NEP89 quenched the two films, and PET-MAD relaxed them, and then, with every mass set to 25 u, melted the middle of the stack at 5000 K, held it at 3200 K for 4.5 ps, cooled it to 1400 K in 9 ps and then to 100 K, and relaxed it. r²SCAN in our DFT code at 500 eV (PAW, Γ point, dipole correction) then relaxed it for up to 12 steps, towards 0.12 eV/Å. Atoms tagged 0 stayed where the potentials put them, and those tagged 2 moved as one body. The undoped stacks' and crystalline oxides' values were calculated beforehand in our DFT code, with the same PAW files. A threshold shift is the vacuum step of a blank, which is the same stack with a layer of HfO₂, less this stack's. The learned potential is poor for open 4f shells, so it melted La in place of Pm, and only the DFT relaxation tells the two apart. There Pm is trivalent, with its 4f electrons held in the core, so their levels are left out of the gap.", "check_against_measurements": "This method missed its check: for six elements, differences between mean shifts were 0.32 V off, where 0.25 was allowed and predicting no change gives 0.44. That supports a large change's direction, and not its size. The other quantities are unchecked. No measured shift was compared for Mo. No measured shift was compared for Pm.", "limits": "There is no silicon channel, gate metal or fixed charge, and the layer was put at the interface by hand. The potentials have no explicit long-range electrostatics. PET-MAD's energies favour large dipoles more than r²SCAN's do, so it probably exaggerates differences between layers. The slab's free faces can set its gap. The melt's height is fixed by an assumed volume for each oxide, which the added thickness mostly repeats.", "note": "This is one small glass. Its step scatters from glass to glass by 0.6 to 1.2 V, depending on the layer, so only the mean of many is a prediction. A state's shares are as our DFT code divides it among the atoms, and another division would give other shares.", "caution": "Some of these results are doubtful; see the notes after them.", "zero_of_the_shifts": "The blank only adds HfO₂ to HfO₂, which should shift nothing, yet its vacuum step lies 0.26 ± 0.05 V from that of the stack with no layer, for an unknown cause. So the zero of these shifts is unsure by about that much, and those from the blank were mostly more negative than the measured ones.", "threshold_shift_of_all_cells_V": {"mean": -0.366, "standard_error": 0.074, "cells": 124, "mean_from_the_stack_with_no_layer": -0.095}, "r2SCAN": {"vacuum_step_hafnia_less_silica_eV": -1.212, "slab_gap_eV": 2.859, "highest_filled_state_shares": {"O": 0.95, "Si": 0.0, "Hf": 0.05, "Mo": 0.0, "Pm": 0.0}, "lowest_empty_state_shares": {"O": 0.36, "Si": 0.0, "Hf": 0.03, "Mo": 0.6, "Pm": 0.01}, "threshold_shift_V": -0.643, "largest_force_left_eV_per_angstrom": 0.108, "dopants": {"Mo": {"effective_coordination_number": 3.96, "oxygen_bond_angstrom": 1.79, "share_of_its_oxygens_on_Si": 0.06, "share_of_its_oxygens_on_Hf": 0.53}, "Pm": {"effective_coordination_number": 5.88, "oxygen_bond_angstrom": 2.375, "share_of_its_oxygens_on_Si": 0.18, "share_of_its_oxygens_on_Hf": 0.68}}, "Si_O_Si_bridges": 44, "oxygens_on_one_Si": 8, "O_O_bonds": 0}, "structure_from_the_learned_potentials": {"cell_angstrom": [10.5, 10.5, 30.0], "elements": "O O O O O O O O O O Si O O Si O Si O Si Si Si O O Si O Si Si O O O O O O O O O Si Si Si Si O O O O Si Si Si Si O O O O O O Si O Si Si Si O Si Si O O O Si O O O O O O O Hf O O Hf O O O Hf Hf O Hf O Hf Hf Hf Hf O Hf O O Hf O O O Hf Hf Hf O O O O O O O O O O O O Hf Hf O Hf Hf O O O Hf O O Hf O O O O O Hf O O O O O O Hf O O Hf O O O O Hf Mo Mo O O O O O O O O Mo O O Pm Pm O O Mo O O Pm O O O O Pm", "tags": "00000010100110011001011100111000000101111111001101010010101110101011111111121122221111221121212211222221111222121122121111112121212212212211222211111111111111111111111111", "positions_angstrom": [[5.554, 1.892, 6.145], [6.562, 4.452, 5.637], [10.26, 9.547, 7.582], [0.335, 1.472, 8.701], [4.855, 10.169, 7.509], [3.696, 0.195, 5.169], [1.177, 2.878, 14.39], [0.95, 10.071, 5.255], [0.677, 8.432, 12.172], [6.982, 8.707, 7.61], [5.445, 3.518, 6.439], [3.374, 7.044, 13.353], [4.542, 0.432, 11.28], [2.313, 3.588, 6.073], [0.058, 5.784, 7.848], [4.253, 6.395, 9.424], [4.411, 1.522, 14.026], [0.138, 5.9, 6.233], [1.889, 1.726, 8.305], [4.624, 7.19, 12.34], [4.656, 7.613, 8.414], [2.724, 5.781, 8.986], [1.033, 4.19, 15.304], [8.106, 4.372, 9.889], [2.177, 0.62, 5.629], [10.296, 10.442, 8.911], [6.861, 4.955, 14.821], [2.01, 0.476, 12.031], [9.412, 3.43, 12.006], [8.821, 9.131, 5.552], [3.919, 3.954, 5.981], [5.776, 3.847, 8.029], [0.394, 7.495, 5.884], [2.238, 0.575, 7.237], [6.264, 9.827, 5.369], [5.708, 9.846, 11.384], [7.304, 8.705, 5.997], [3.192, 1.3, 11.184], [1.055, 5.775, 9.17], [2.153, 5.343, 15.201], [8.821, 0.091, 9.601], [5.666, 5.564, 9.62], [3.956, 6.992, 10.893], [4.582, 2.827, 13.153], [7.601, 5.665, 6.079], [6.919, 4.729, 8.833], [8.596, 10.04, 11.116], [5.311, 8.664, 12.4], [7.612, 5.646, 7.701], [6.158, 3.324, 12.778], [9.173, 5.46, 5.632], [9.825, 0.188, 12.059], [2.057, 3.175, 7.62], [10.387, 9.056, 6.04], [0.802, 9.83, 10.026], [5.102, 0.3, 6.025], [5.861, 4.764, 13.586], [5.566, 8.991, 8.375], [0.385, 4.542, 10.029], [0.785, 9.982, 11.646], [9.46, 4.56, 10.879], [7.103, 7.134, 5.542], [5.778, 6.109, 12.694], [1.957, 2.213, 5.206], [10.18, 7.468, 11.226], [1.336, 4.87, 5.723], [5.94, 9.326, 9.884], [9.512, 6.044, 11.639], [3.557, 2.713, 11.874], [0.629, 7.14, 9.95], [2.78, 1.566, 9.649], [7.182, 10.452, 11.786], [8.228, 2.91, 19.235], [9.787, 6.527, 19.173], [6.058, 3.322, 16.986], [1.28, 7.174, 23.299], [1.128, 3.904, 16.97], [8.806, 1.761, 16.418], [8.28, 5.808, 24.775], [10.03, 4.509, 24.404], [4.783, 1.925, 23.302], [4.783, 5.805, 24.771], [10.13, 5.275, 20.781], [8.276, 1.76, 21.127], [6.424, 5.691, 20.732], [6.66, 5.346, 16.747], [6.528, 9.758, 24.401], [6.533, 4.512, 24.402], [4.812, 0.694, 16.872], [8.396, 8.066, 19.572], [6.529, 8.285, 23.009], [1.247, 6.837, 21.031], [1.279, 1.923, 23.303], [1.358, 4.196, 20.934], [1.279, 8.614, 24.824], [8.278, 0.556, 24.778], [2.876, 5.358, 17.2], [9.792, 0.332, 20.659], [10.028, 9.759, 24.402], [3.031, 3.034, 23.018], [10.03, 3.035, 23.016], [8.277, 8.614, 24.821], [4.784, 3.365, 24.828], [10.358, 9.06, 19.868], [7.311, 9.117, 17.937], [1.084, 6.451, 17.528], [6.811, 6.765, 19.024], [4.777, 0.556, 24.774], [10.03, 8.285, 23.012], [3.03, 8.286, 23.012], [4.803, 1.535, 21.301], [8.28, 7.173, 23.297], [3.221, 5.38, 20.67], [8.651, 6.752, 16.622], [4.779, 7.173, 23.297], [3.031, 4.509, 24.404], [1.099, 1.449, 20.762], [1.281, 5.804, 24.772], [0.211, 0.5, 15.183], [9.964, 5.225, 17.368], [9.69, 9.398, 17.185], [1.131, 1.257, 17.603], [1.282, 7.694, 19.127], [9.946, 4.588, 15.32], [8.281, 3.366, 24.828], [3.563, 3.098, 16.701], [10.028, 5.756, 22.816], [8.022, 9.708, 20.663], [8.28, 1.922, 23.304], [4.969, 4.421, 20.474], [1.28, 3.363, 24.831], [3.023, 0.507, 22.817], [2.73, 9.396, 14.635], [3.03, 5.758, 22.818], [10.026, 0.507, 22.819], [6.415, 0.598, 20.671], [4.78, 8.613, 24.825], [6.527, 0.507, 22.818], [1.491, 2.815, 19.181], [4.781, 6.89, 21.205], [1.277, 0.554, 24.776], [6.532, 5.757, 22.814], [6.533, 3.036, 23.015], [3.029, 9.76, 24.402], [2.395, 7.684, 14.814], [10.078, 0.613, 16.855], [4.85, 5.641, 17.36], [6.427, 1.938, 19.088], [3.443, 1.847, 18.99], [0.709, 7.595, 14.878], [6.244, 7.543, 16.092], [8.873, 8.441, 11.029], [8.035, 9.399, 15.005], [9.423, 1.257, 18.906], [4.81, 2.227, 17.683], [3.112, 6.669, 19.095], [2.762, 4.288, 18.933], [9.351, 2.382, 13.915], [4.788, 8.137, 18.215], [8.111, 4.424, 17.821], [5.258, 9.71, 19.893], [7.81, 8.384, 16.348], [3.226, 7.398, 16.398], [10.193, 3.889, 19.068], [2.656, 1.141, 15.34], [2.54, 9.153, 18.754], [8.264, 6.969, 21.23], [8.171, 4.403, 20.629], [4.338, 4.252, 13.963], [3.149, 0.02, 20.514]]}, "structure_after_r2SCAN": {"cell_angstrom": [10.5, 10.5, 30.0], "elements": "O O O O O O O O O O Si O O Si O Si O Si Si Si O O Si O Si Si O O O O O O O O O Si Si Si Si O O O O Si Si Si Si O O O O O O Si O Si Si Si O Si Si O O O Si O O O O O O O Hf O O Hf O O O Hf Hf O Hf O Hf Hf Hf Hf O Hf O O Hf O O O Hf Hf Hf O O O O O O O O O O O O Hf Hf O Hf Hf O O O Hf O O Hf O O O O O Hf O O O O O O Hf O O Hf O O O O Hf Mo Mo O O O O O O O O Mo O O Pm Pm O O Mo O O Pm O O O O Pm", "tags": "00000010100110011001011100111000000101111111001101010010101110101011111111121122221111221121212211222221111222121122121111112121212212212211222211111111111111111111111111", "positions_angstrom": [[5.554, 1.892, 6.145], [6.562, 4.452, 5.637], [10.26, 9.547, 7.582], [0.335, 1.472, 8.701], [4.855, 10.169, 7.509], [3.696, 0.195, 5.169], [1.102, 2.809, 14.288], [0.95, 10.071, 5.255], [0.693, 8.398, 12.158], [6.982, 8.707, 7.61], [5.445, 3.518, 6.439], [3.337, 7.124, 13.391], [4.608, 0.554, 11.288], [2.313, 3.588, 6.073], [0.058, 5.784, 7.848], [4.248, 6.398, 9.431], [4.211, 1.614, 14.019], [0.138, 5.9, 6.233], [1.889, 1.726, 8.305], [4.57, 7.249, 12.352], [4.656, 7.613, 8.414], [2.725, 5.774, 8.986], [0.872, 4.123, 15.184], [8.104, 4.361, 9.877], [2.177, 0.62, 5.629], [10.296, 10.442, 8.911], [6.659, 4.934, 14.868], [2.054, 0.404, 12.009], [9.39, 3.364, 11.962], [8.821, 9.131, 5.552], [3.919, 3.954, 5.981], [5.776, 3.847, 8.029], [0.394, 7.495, 5.884], [2.238, 0.575, 7.237], [6.264, 9.827, 5.369], [5.704, 9.894, 11.378], [7.304, 8.705, 5.997], [3.189, 1.307, 11.174], [1.055, 5.752, 9.171], [1.985, 5.278, 15.156], [8.822, 0.068, 9.604], [5.667, 5.572, 9.618], [3.935, 7.001, 10.898], [4.41, 2.906, 13.135], [7.601, 5.665, 6.079], [6.919, 4.729, 8.833], [8.612, 10.011, 11.117], [5.231, 8.734, 12.385], [7.612, 5.646, 7.701], [5.99, 3.375, 12.755], [9.173, 5.46, 5.632], [9.85, 0.165, 12.044], [2.057, 3.175, 7.62], [10.387, 9.056, 6.04], [0.806, 9.808, 10.008], [5.102, 0.3, 6.025], [5.725, 4.804, 13.577], [5.566, 8.991, 8.375], [0.383, 4.51, 10.014], [0.804, 9.941, 11.626], [9.459, 4.519, 10.869], [7.103, 7.134, 5.542], [5.728, 6.179, 12.729], [1.957, 2.213, 5.206], [10.18, 7.427, 11.231], [1.336, 4.87, 5.723], [5.916, 9.356, 9.881], [9.522, 5.999, 11.64], [3.42, 2.759, 11.835], [0.626, 7.112, 9.954], [2.787, 1.531, 9.632], [7.202, 10.427, 11.789], [7.985, 2.638, 19.092], [9.513, 6.243, 19.128], [5.782, 3.178, 16.996], [1.005, 6.833, 23.236], [0.885, 3.777, 16.833], [8.661, 1.666, 16.246], [8.004, 5.468, 24.712], [9.755, 4.168, 24.34], [4.507, 1.584, 23.239], [4.507, 5.465, 24.708], [9.855, 4.969, 20.706], [8.032, 1.47, 21.026], [6.153, 5.369, 20.67], [6.402, 5.217, 16.797], [6.253, 9.417, 24.338], [6.258, 4.172, 24.339], [4.532, 0.555, 16.774], [8.124, 7.782, 19.546], [6.253, 7.944, 22.946], [0.955, 6.534, 20.99], [1.004, 1.582, 23.24], [1.078, 3.885, 20.898], [1.004, 8.273, 24.761], [8.003, 0.215, 24.715], [2.612, 5.195, 17.179], [9.529, 0.067, 20.557], [9.753, 9.419, 24.339], [2.756, 2.694, 22.954], [9.755, 2.694, 22.952], [8.002, 8.274, 24.758], [4.508, 3.024, 24.765], [10.034, 8.787, 19.737], [7.16, 8.926, 17.974], [0.812, 6.29, 17.485], [6.519, 6.474, 18.952], [4.501, 0.215, 24.711], [9.755, 7.944, 22.949], [2.755, 7.946, 22.949], [4.58, 1.267, 21.235], [8.004, 6.832, 23.233], [2.946, 5.078, 20.615], [8.405, 6.592, 16.597], [4.504, 6.833, 23.234], [2.756, 4.168, 24.341], [0.861, 1.124, 20.692], [1.006, 5.464, 24.709], [0.1, 0.45, 15.007], [9.718, 5.032, 17.277], [9.487, 9.293, 16.954], [0.961, 1.092, 17.471], [1.023, 7.457, 19.125], [9.768, 4.444, 15.144], [8.006, 3.025, 24.765], [3.292, 2.924, 16.669], [9.752, 5.416, 22.753], [7.773, 9.416, 20.66], [8.005, 1.582, 23.24], [4.687, 4.117, 20.372], [1.004, 3.022, 24.768], [2.747, 0.166, 22.754], [2.577, 9.38, 14.786], [2.755, 5.417, 22.754], [9.75, 0.166, 22.755], [6.172, 0.309, 20.592], [4.504, 8.273, 24.762], [6.252, 0.167, 22.754], [1.223, 2.536, 19.118], [4.517, 6.567, 21.136], [1.002, 0.214, 24.713], [6.256, 5.417, 22.751], [6.258, 2.695, 22.951], [2.753, 9.42, 24.339], [2.277, 7.655, 14.842], [9.915, 0.482, 16.669], [4.567, 5.452, 17.363], [6.2, 1.636, 18.991], [3.194, 1.63, 18.967], [0.594, 7.53, 14.811], [5.934, 7.393, 16.186], [8.881, 8.411, 11.042], [7.671, 9.228, 14.985], [9.231, 1.023, 18.797], [4.546, 2.047, 17.644], [2.844, 6.408, 19.074], [2.438, 4.05, 18.869], [9.37, 2.316, 13.86], [4.499, 7.828, 18.285], [7.897, 4.187, 17.716], [4.982, 9.456, 19.832], [7.525, 8.214, 16.336], [2.997, 7.293, 16.467], [9.959, 3.642, 18.967], [2.491, 1.114, 15.27], [2.314, 8.898, 18.871], [7.976, 6.641, 21.172], [7.891, 4.097, 20.514], [4.174, 4.346, 13.908], [2.942, -0.113, 20.444]]}, "notes_on_the_results": {"known_limit": "Where our DFT code holds a lanthanide's 4f shell in the core, it uses pslibrary's PAW files with an added f projector. That projector was set by agreement with VASP, so a repeat in VASP isn't wholly independent. "}, "run_times": ["melt and quench of 2 cells with the learned potential PET-MAD, 64 runs (170 atoms): 2,472 to 7,018 s each on 4 vCPUs (AMD EPYC, Intel Xeon).", "r²SCAN relaxation in our DFT code, 126 runs (170 atoms): 130 to 1,284 s each on 16 vCPUs (AMD EPYC, Intel Xeon).", "HSE06 single point in our DFT code, 4 runs (170 atoms): 498 to 1,972 s each on 16 vCPUs (AMD EPYC, Intel Xeon)."]}